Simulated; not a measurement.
{"formula": "Tl2TeI6", "space_group": "P4/mnc", "property": "relaxed structure and ground state", "method": {"name": "revPBE+D3", "program": "dft", "in_general": "The crystal is relaxed with density functional theory in a plane-wave PAW code, using revPBE+D3, with spin. That is revPBE, a GGA functional, with the D3(BJ) correction for dispersion forces. DFT starts from a learned potential's guess (PET-MAD or PET-OMat) where that lies near the starting structure, and from the starting structure too where the guess goes far. A few collinear magnetic orders are tried wherever a moment survives, and the relaxation keeps the starting symmetry unless such an order lowers it. All this is at 0 K, for perfectly ordered crystals, without zero-point energy, spin–orbit coupling or a Hubbard U.", "caveats": ["Spin–orbit coupling, which is left out, may narrow this gap. In our tests on 202 insulators with thallium, pooled over methods from PBE and r²SCAN to hybrids and G₀W₀, it took 0.15 eV off the gap in the median, and up to 1.0."]}, "caution": "Some of these results are doubtful; see the notes after them.", "values": {"volume_Å3_per_atom": 43.29, "density_g_per_cm3": 5.53, "formation_energy_eV_per_atom": -0.416, "band_gap_eV": 1.25, "least_direct_gap_eV": 1.63, "magnetic_order": "none"}, "structure": {"cell": {"a": 8.102, "c": 11.871}, "sites": [["Tl", "4d", 0, 0.5, 0.25], ["Te", "2a", 0, 0, 0], ["I", "4e", 0, 0, 0.2492], ["I", "8h", 0.2288, 0.2833, 0]], "relaxed_in": "revPBE+D3", "starting_structure": "a measured one from the Crystallography Open Database", "before_relaxation": {"space_group": "P2_1/c", "cell": {"a": 7.765, "b": 8.174, "c": 13.756, "beta": 124.2}, "sites": [["Tl", "4e", 0.2902, 0.0815, 0.7551], ["Te", "2a", 0, 0, 0], ["I", "4e", 0.1817, 0.0024, 0.2526], ["I", "4e", 0.2366, 0.7084, 0.025], ["I", "4e", 0.3555, 0.1926, 0.0439]]}}, "measured": ["The calculation began from the structure of COD 1533514 (Journal of Alloys and Compounds 367, 115, 2004)."], "notes_on_the_results": {"notes": ["Relaxed Tl₂TeI₆: space group P4/mnc, 18 atoms in the primitive cell, 43.29 Å³ per atom, 5.53 g/cm³", "The crystal began in space group P2_1/c with 18 atoms in the primitive cell, and ended within 0.03 Å of this higher symmetry.", "Neighbours: Tl has 12 I (4 at 3.91, 4 at 4.05 and 4 at 4.35 Å) [TlI₁₂ cuboctahedron]. Te has 6 I (4 at 2.95 and 2 at 2.96 Å) [TeI₆ octahedron]. I1 has 1 Te at 2.96 Å and 4 Tl at 4.05 Å. I2 has 1 Te at 2.95 Å and 4 Tl (2 at 3.91 and 2 at 4.35 Å).", "DFT ends in this structure from the starting structure. From a learned potential's guess it ends in another form, which isn't clearly lower.", "Formation energy: −0.416 eV per atom, from hcp Tl (space group P6_3/mmc), trigonal Te (space group P3_121) and solid I₂ (space group Cmce).", "D3's coefficients for Tl aren't steady in this crystal. As its lengths go from 85% to 102%, their change moves D3's energy by 143 meV per atom, by the program s-dftd3. In our tests of HSE06+D3, crystals in which it moved by over 8 meV per atom typically came out 2% larger in volume than in r²SCAN+rVV10, and others 3% smaller. So this cell and its energy may be false.", "Magnetism: no moments survive from a start with parallel spins.", "Band gap (revPBE+D3): 1.25 eV, indirect, from Γ to R. The least direct gap is 1.63 eV, at R. Spin–orbit coupling, which is left out, may narrow this gap. In our tests on 202 insulators with thallium, pooled over methods from PBE and r²SCAN to hybrids and G₀W₀, it took 0.15 eV off the gap in the median, and up to 1.0."], "on_the_method": {"caveats": ["D3's coefficients for Tl aren't steady in this crystal. As its lengths go from 85% to 102%, their change moves D3's energy by 143 meV per atom, by the program s-dftd3. In our tests of HSE06+D3, crystals in which it moved by over 8 meV per atom typically came out 2% larger in volume than in r²SCAN+rVV10, and others 3% smaller. So this cell and its energy may be false.", "D3's coefficients change steeply with this crystal's size, which may have given it a false cell, energy, modulus or magnetic order."]}}, "run_times": {"this_calculation": ["revPBE+D3 single point, 2 runs (18 atoms, spin-polarised): 37 s (12 k-points) and 43 s (18 k-points) on 4 vCPUs (AMD EPYC).", "revPBE+D3 relaxation, 3 runs (18 atoms): from 38 s (8 k-points, 6 steps) to 87 s (12 k-points, 12 steps) on 4 vCPUs (AMD EPYC), summing to 3.1 min.", "revPBE+D3 relaxation, 4 runs (18 atoms): from 13 s (60 k-points, 2 steps) to 71 s (18 k-points, 6 steps) on 16 vCPUs, summing to 2.0 min.", "revPBE+D3 single point with band energies, 2 runs (18 atoms, 18 k-points): 27 s (bands at 59 k-points) and 44 s (bands at 74 k-points) on 16 vCPUs (Intel Xeon).", "revPBE+D3 single point with band energies (18 atoms, 18 k-points, bands at 15 k-points): 21 s on 4 vCPUs (AMD EPYC).", "s-dftd3, D3 dispersion energies at several volumes (18 atoms): 1 s on 4 vCPUs (AMD EPYC).", "Together these used 71 vCPU-minutes."]}}